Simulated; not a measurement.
{"title": "Zr dissolved in NbC", "series": ["Guests in NbC, on the Nb site", "Zr in conducting carbides, on a metal's site"], "method": "Plane-wave PAW DFT in our DFT code, in a neutral periodic cell of the ideal crystal, of fixed size, at 0 K, with no zero-point energy or spin–orbit coupling. The learned potential PET-OMat-S 1.0 proposed starting structures, and gives none of the values. r²SCAN relaxed them with quicker settings: a 2×2×2 k-mesh, a smearing of 0.2 eV, coarser grids, larger cores for a host's late metals, and plane waves that fade out around 390 eV. r²SCAN's energies are single points at those structures, on a 5×5×5 mesh (interpolated from a coarser one) with that cutoff at 390 eV and a search for lower electronic and magnetic states, and are extrapolated from a smearing of 0.1 eV to none. PBEsol, RPBE and optB86b-vdW gave single points on the coarse mesh, with spin only where r²SCAN has moments and with those structures stretched to each one's own lattice, and take r²SCAN's correction for the mesh.", "definitions": "A solution energy is that of putting one guest atom in the crystal, and is positive where that costs energy. The guest comes from hexagonal close-packed Zr. A removed host atom goes to a reservoir at either of two limits. Each is where the host meets that pure element (body-centred cubic Nb; diamond) or, if that comes first, where the other element's vacancies cost nothing. Each method has its own limits, which are named as in r²SCAN. These are outer bounds, which ignore antisites, the host's other compounds and any that the guest would form. A relaxation volume is by how much the defect would swell a free crystal, from the cell's pressure. The strain energy is roughly what that swelling would take off the solution energy, and hasn't been taken off. A route's highest saddle includes the making of any vacancy, and so is its activation energy in equilibrium, along its easiest direction. Routes and sites that aren't listed aren't compared, and may be lower.", "known_errors": "These solution energies haven't been checked against measurements. In compounds, activation energies were on average 51% off the measured ones, and 9 of 10 were too high. That misses our mark for the values. In tests, a final mesh 1.6 times as dense moved 9 solution energies by 0.03 eV on average (0.9% of their size, and 0.06 eV at most). Cells of twice the size moved 15 solution energies by 0.05 eV on average (1.4% of their size, and 0.19 eV at most). VASP in our DFT code's place moved 9 solution energies by 0.01 eV on average (0.3% of their size, and 0.03 eV at most).", "doubts": ["Some of these results are doubtful; see the notes after them."], "host": {"name": "NbC", "structure": "rock salt", "space_group": "Fm-3m (225)", "r²SCAN lattice constants, Å": [4.482, 4.482, 4.482], "r²SCAN bulk modulus, GPa": 311, "supercell": "128 sites, at least 12.68 Å from their images", "formation energy, eV per atom": {"r²SCAN": -0.69, "PBEsol": -0.63, "RPBE": -0.61, "optB86b-vdW": -0.65}, "r²SCAN mean Bader charges, e": {"Nb": 1.85, "C": -1.85}, "r²SCAN chemical potentials, in eV from the pure elements'": {"Nb-rich (where C vacancies cost nothing)": {"Nb": -1.32, "C": -0.06}, "C-rich": {"Nb": -1.38, "C": 0.0}}}, "sites": {"on the Nb site": {"solution energy, eV": {"against pure Nb": {"r²SCAN": -0.78, "PBEsol": -0.66, "RPBE": -0.67, "optB86b-vdW": -0.73}, "Nb-rich (where C vacancies cost nothing)": {"r²SCAN": -2.1, "optB86b-vdW": -1.91}, "C-rich": {"r²SCAN": -2.16, "optB86b-vdW": -2.03}}, "agreement": "r²SCAN, PBEsol, RPBE and optB86b-vdW put its value against pure Nb from -0.78 to -0.66 eV, a spread of 15% of r²SCAN's value.", "in r²SCAN": {"guest's nearest atoms' distances, Å": {"C": [2.27, 2.27, 2.27, 2.29, 2.29, 2.29]}, "guest's Bader charge, e": 1.97, "guest's Bader volume, Å³": 10.6, "guest's moment, μB": 0.0, "relaxation volume, Å³": 3.1, "those distances in the perfect crystal, Å": {"C": [2.24, 2.24, 2.24, 2.24, 2.24, 2.24]}, "guest's distance from the site, Å": 0.02, "largest move of a host atom, Å": 0.04, "strain energy of the fixed cell, eV": 0.01, "atoms around the guest (x y z from it, Å)": "C 0.01 0.01 -2.27; C -2.27 0.01 0.01; C 0.01 -2.27 0.01; C 0.01 2.28 0.01; C 2.29 0.01 0.01; C 0.01 0.01 2.29; Nb 2.25 0.02 2.24; Nb 0.03 2.25 2.25; Nb 2.25 2.25 0.03; Nb 2.27 -0.01 -2.22; Nb -0.01 2.27 -2.23; Nb -2.23 2.27 -0.01; Nb -2.25 -2.25 0.03; Nb 2.27 -2.23 -0.01; Nb -0.01 -2.23 2.28; Nb 0.03 -2.25 -2.26; Nb -2.23 -0.01 2.28; Nb -2.25 0.03 -2.26"}}}, "compared": {"Nb-rich (where C vacancies cost nothing)": {"each route's highest saddle over the guest on its lowest site, eV": {"by Nb vacancies": {"r²SCAN": 8.1, "optB86b-vdW": 8.66}}}, "C-rich": {"each route's highest saddle over the guest on its lowest site, eV": {"by Nb vacancies": {"r²SCAN": 8.04, "optB86b-vdW": 8.53}}}}, "notes_on_the_results": {"doubts": ["In PBEsol and RPBE, unlike r²SCAN, this ideal crystal would gain by forming vacancies or its elements at any chemical potentials, so they have no values at the limits. In PBEsol that may come only from a slight distortion of the perfect supercell.", "The route by Nb vacancies has doubts, which its own record lists."]}, "run_times": ["r²SCAN relaxation of the perfect supercell, in our DFT code (128 atoms): 99 s on 16 vCPUs (AMD EPYC).", "r²SCAN single points at the full cutoff, on the fine mesh with a search for lower electronic states, and on the coarse mesh, in our DFT code (128 atoms): 658 s on 16 vCPUs (AMD EPYC).", "single points in PBEsol, RPBE, optB86b-vdW, in our DFT code (128 atoms): 96 s on 8 vCPUs (AMD EPYC).", "relaxations of a reference crystal or molecule in each functional, in our DFT code, 8 runs (1 to 8 atoms): 4 to 13 s each on 8 vCPUs (AMD EPYC).", "a search for single sites' forms with the learned potential PET-OMat-S 1.0, which only proposes structures (128 atoms): 66 s on 4 vCPUs (Intel Xeon).", "r²SCAN relaxations of one site, in our DFT code (128 atoms): 196 s on 8 vCPUs (AMD EPYC 9755).", "r²SCAN single points at the full cutoff, on the fine mesh with a search for lower electronic states, and on the coarse mesh, in our DFT code (128 atoms): 27 s on one H100.", "single points in PBEsol, RPBE, optB86b-vdW, in our DFT code (128 atoms): 18 s on one H100."]}